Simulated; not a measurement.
{"material": "In₀.₃₁₂₅Al₀.₅₆₂₅Ga₀.₁₂₅N/In₀.₁₈₇₅Al₀.₈₁₂₅N on GaN(0001)", "family": "junctions of wurtzite nitrides and oxides", "design": {"substrate": "GaN", "face": "0001", "first": "In0.3125Al0.5625Ga0.125N", "second": "In0.1875Al0.8125N"}, "junction": "In₀.₃₁₂₅Al₀.₅₆₂₅Ga₀.₁₂₅N/In₀.₁₈₇₅Al₀.₈₁₂₅N on GaN(0001)", "substrate": "GaN", "face": "0001", "method": "VASP 6.6.1, with our DFT code for larger cells. Each layer is strained to the substrate's lattice and relaxed in r²SCAN+rVV10. Its band edges are HSE06's, plus the shift that spin–orbit coupling gives the valence edge in r²SCAN. A superlattice of the two, relaxed in r²SCAN, lines them up. An alloy's conduction edge is the centre of its lowest unfolded valley. For both layers, our DFT code then relaxed the small cell and several random ones of 256 atoms in r²SCAN+rVV10, under the same strain, and calculated their levels in HSE06. The random cells' mean edges take the place of the small cell's. They are lined up with that cell by the mean potential at their atoms. The two programs' energies are matched at the small cell's highest filled and lowest empty levels, and our DFT code's unfolded weights are scaled to match VASP's in the small cell. The superlattice, the spin–orbit shift and the structures that are shown are the small cell's.", "check_against_measurements": {"summary": "Against ten measured wurtzite junctions, all with GaN or ZnO as one side, changes in the barrier for holes were worse than predicting none. That comes from ScAlN on GaN, which missed a second-hand value (Jin et al., 2020, as quoted by Lonergan et al., 2026) by 0.79 eV. Our DFT code gives the same barrier within 0.01, and the cause is unchecked. Scandium was left out of these rules after that was seen. The other nine missed by 0.07 on average, where their measured barriers average only 0.11 and none is over 0.25, so they miss the bar too. Of four barriers for electrons, two came out at about half the measured value, and one at over twice it. Larger barriers are unchecked, and the gaps weren't scored.", "properties": {"barrier for electrons": {"bar": "missed, with only four measured junctions against the six needed, which were 0.18 eV off on barriers that average 0.33", "least_change_taken_as_resolved": "0.35 eV"}, "barrier for holes": {"bar": "missed, with an error in a change of 0.25 eV, or 0.09 without one junction with scandium, where predicting no change has 0.17 and the bar is half of that", "least_change_taken_as_resolved": "0.35 eV"}}, "failed": {"barrier for holes, counting one junction with scandium, which was then left out of the family": "an error in a change of 0.25 eV, against a bar of 0.09 and 0.17 for predicting no change"}}, "limits": "The atoms are at rest and the interfaces abrupt. Each layer is taken as coherent and uniform, whether or not it could be grown so. This method's gaps are mostly too small, by up to about 0.3 eV in cubic III–V compounds, 0.5 in cubic II–VI ones and 0.9 in ZnO, so it can close a narrow gap that is really open. On this polar face the layers' polarisation gives them fields. The barriers are the steps at the interfaces, without those. In both layers, the small cell lines indium up in a chain, which tends to lift and split its top valence levels. That is why the edges are from larger cells. The splitting and the structures that are shown, the superlattice's too, have the chain, and aren't the random alloy's. The random cells' standard errors are only from the scatter between them, and their edges aren't known to have converged with their size. In both layers, the highest level of some random cells is a tail state with little of Γ's weight, and their band itself lies lower. The line-up is the mean over two cuts of the alloy's cell, of which the first is shown. The check against measurements was made without the larger cells, so it doesn't test that step.", "definition": "A barrier is the step in energy that a carrier meets in passing from the first layer into the second, as the mean of the superlattice's two interfaces. For electrons it is the second layer's conduction edge less the first's, and for holes the first layer's valence edge less the second's.", "barriers_eV": {"HSE06": {"electrons": 0.651, "holes": 0.263}, "HSE06 with spin–orbit coupling": {"electrons": 0.651, "holes": 0.267}}, "alignment_as_calculated": "of type I, with both carriers in the first layer, though its smaller barrier is near enough to zero for the method's error to change the type", "fields_along_0001_in_the_superlattices_layers_MV_per_cm": [-3.4, 4.5], "first_layer": {"material": "In0.3125Al0.5625Ga0.125N", "cell": "one special quasirandom structure of 32 atoms, and 12 random cells of 256 for its edges", "unstrained_a_by_Vegards_law_A": 3.25, "mean_strain_in_plane_percent": -2.09, "strain_along_growth_axis_percent": 1.91, "mean_tensile_stress_in_plane_GPa": -7.5, "mean_bond_lengths_A": {"Al–N": 1.904, "Ga–N": 1.953, "In–N": 2.096}, "band_gap_eV": {"HSE06": 2.991, "HSE06 with spin–orbit coupling": 2.989}, "standard_errors_of_the_random_cells_mean_eV": {"valence_edge": 0.018, "conduction_edge": 0.005, "gap": 0.022}, "small_cells_HSE06_valleys_above_its_own_conduction_edge_eV": {"Γ": [0.0], "U": [2.02, 2.07, 2.02], "K": [2.57], "M": [2.99, 2.94, 2.99]}, "small_cells_r2SCAN_splitting_of_top_two_valence_bands_by_strain_and_its_low_symmetry_eV": 0.02, "small_cells_own_highest_level_above_the_valence_edge_eV": 0.137, "structure_before_relaxing": {"cell_A": [[6.364, 0.0, 0.0], [-3.182, 5.511, 0.0], [0.0, 0.0, 10.592]], "symbols": ["Ga", "N", "Al", "N", "In", "N", "Al", "N", "Al", "N", "Ga", "N", "In", "N", "Al", "N", "In", "N", "Al", "N", "Al", "N", "Al", "N", "Al", "N", "In", "N", "In", "N", "Al", "N"], "positions_A": [[0.0, 1.837, 1.324], [0.0, 1.837, 3.31], [1.591, 0.919, 3.972], [1.591, 0.919, 0.662], [0.0, 1.837, 6.62], [0.0, 1.837, 8.606], [1.591, 0.919, 9.268], [1.591, 0.919, 5.958], [-1.591, 4.593, 1.324], [-1.591, 4.593, 3.31], [0.0, 3.674, 3.972], [0.0, 3.674, 0.662], [-1.591, 4.593, 6.62], [-1.591, 4.593, 8.606], [0.0, 3.674, 9.268], [0.0, 3.674, 5.958], [3.182, 1.837, 1.324], [3.182, 1.837, 3.31], [4.773, 0.919, 3.972], [4.773, 0.919, 0.662], [3.182, 1.837, 6.62], [3.182, 1.837, 8.606], [4.773, 0.919, 9.268], [4.773, 0.919, 5.958], [1.591, 4.593, 1.324], [1.591, 4.593, 3.31], [3.182, 3.674, 3.972], [3.182, 3.674, 0.662], [1.591, 4.593, 6.62], [1.591, 4.593, 8.606], [3.182, 3.674, 9.268], [3.182, 3.674, 5.958]]}, "structure_after_relaxing": {"cell_A": [[6.364, 0.0, 0.0], [-3.182, 5.511, 0.0], [0.0, 0.0, 10.658]], "symbols": ["Ga", "N", "Al", "N", "In", "N", "Al", "N", "Al", "N", "Ga", "N", "In", "N", "Al", "N", "In", "N", "Al", "N", "Al", "N", "Al", "N", "Al", "N", "In", "N", "In", "N", "Al", "N"], "positions_A": [[0.0, 1.809, 1.327], [0.0, 1.783, 3.319], [1.605, 0.914, 3.954], [1.5, 0.841, 0.582], [-0.0, 1.845, 6.676], [0.0, 1.844, 8.841], [1.587, 0.912, 9.38], [1.715, 0.98, 5.854], [-1.599, 4.613, 1.27], [-1.524, 4.71, 3.166], [-0.0, 3.702, 3.822], [-0.0, 3.699, 0.712], [-1.547, 4.608, 6.76], [-1.573, 4.575, 8.895], [-0.0, 3.658, 9.476], [-0.0, 3.685, 5.733], [3.182, 1.825, 1.335], [3.182, 1.714, 3.417], [4.759, 0.914, 3.954], [4.864, 0.841, 0.582], [3.182, 1.801, 6.664], [3.182, 1.808, 8.681], [4.777, 0.912, 9.38], [4.649, 0.98, 5.854], [1.599, 4.613, 1.27], [1.524, 4.71, 3.166], [3.182, 3.711, 4.013], [3.182, 3.802, 0.625], [1.547, 4.608, 6.76], [1.573, 4.575, 8.895], [3.182, 3.659, 9.388], [3.182, 3.535, 6.116]]}}, "second_layer": {"material": "In0.1875Al0.8125N", "cell": "one special quasirandom structure of 32 atoms, and 12 random cells of 256 for its edges", "unstrained_a_by_Vegards_law_A": 3.184, "mean_strain_in_plane_percent": -0.06, "strain_along_growth_axis_percent": 0.4, "mean_tensile_stress_in_plane_GPa": 0.3, "mean_bond_lengths_A": {"Al–N": 1.908, "In–N": 2.101}, "band_gap_eV": {"HSE06": 3.904, "HSE06 with spin–orbit coupling": 3.908}, "standard_errors_of_the_random_cells_mean_eV": {"valence_edge": 0.02, "conduction_edge": 0.005, "gap": 0.024}, "small_cells_HSE06_valleys_above_its_own_conduction_edge_eV": {"Γ": [0.0], "U": [1.66, 1.71, 1.66], "K": [2.11], "M": [2.46, 2.54, 2.46]}, "small_cells_r2SCAN_splitting_of_top_two_valence_bands_by_strain_and_its_low_symmetry_eV": 0.318, "small_cells_own_highest_level_above_the_valence_edge_eV": 0.244, "structure_before_relaxing": {"cell_A": [[6.364, 0.0, 0.0], [-3.182, 5.511, 0.0], [0.0, 0.0, 10.224]], "symbols": ["In", "N", "Al", "N", "Al", "N", "Al", "N", "Al", "N", "Al", "N", "Al", "N", "Al", "N", "In", "N", "Al", "N", "Al", "N", "Al", "N", "Al", "N", "In", "N", "Al", "N", "Al", "N"], "positions_A": [[0.0, 1.837, 1.278], [0.0, 1.837, 3.195], [1.591, 0.919, 3.834], [1.591, 0.919, 0.639], [0.0, 1.837, 6.39], [0.0, 1.837, 8.307], [1.591, 0.919, 8.946], [1.591, 0.919, 5.751], [-1.591, 4.593, 1.278], [-1.591, 4.593, 3.195], [0.0, 3.674, 3.834], [0.0, 3.674, 0.639], [-1.591, 4.593, 6.39], [-1.591, 4.593, 8.307], [0.0, 3.674, 8.946], [0.0, 3.674, 5.751], [3.182, 1.837, 1.278], [3.182, 1.837, 3.195], [4.773, 0.919, 3.834], [4.773, 0.919, 0.639], [3.182, 1.837, 6.39], [3.182, 1.837, 8.307], [4.773, 0.919, 8.946], [4.773, 0.919, 5.751], [1.591, 4.593, 1.278], [1.591, 4.593, 3.195], [3.182, 3.674, 3.834], [3.182, 3.674, 0.639], [1.591, 4.593, 6.39], [1.591, 4.593, 8.307], [3.182, 3.674, 8.946], [3.182, 3.674, 5.751]]}, "structure_after_relaxing": {"cell_A": [[6.364, 0.0, 0.0], [-3.182, 5.511, 0.0], [0.0, 0.0, 10.261]], "symbols": ["In", "N", "Al", "N", "Al", "N", "Al", "N", "Al", "N", "Al", "N", "Al", "N", "Al", "N", "In", "N", "Al", "N", "Al", "N", "Al", "N", "Al", "N", "In", "N", "Al", "N", "Al", "N"], "positions_A": [[-0.0, 1.834, 1.306], [-0.0, 1.836, 3.461], [1.603, 0.891, 3.937], [1.574, 0.777, 0.466], [-0.0, 1.843, 6.389], [-0.0, 1.852, 8.305], [1.583, 0.904, 8.876], [1.594, 0.895, 5.847], [-1.572, 4.61, 1.198], [-1.461, 4.681, 3.131], [0.0, 3.717, 3.866], [0.0, 3.8, 0.558], [-1.576, 4.587, 6.458], [-1.58, 4.581, 8.331], [0.0, 3.685, 8.922], [-0.0, 3.694, 5.791], [3.182, 1.816, 1.251], [3.182, 1.692, 3.383], [4.761, 0.891, 3.937], [4.79, 0.777, 0.466], [3.182, 1.82, 6.452], [3.182, 1.837, 8.354], [4.781, 0.904, 8.876], [4.77, 0.895, 5.847], [1.572, 4.61, 1.198], [1.461, 4.681, 3.131], [3.182, 3.719, 3.877], [3.182, 3.816, 0.589], [1.576, 4.587, 6.458], [1.58, 4.581, 8.331], [3.182, 3.694, 8.915], [3.182, 3.674, 6.004]]}}, "superlattice_before_relaxing": {"cell_A": [[6.364, 0.0, 0.0], [-3.182, 5.511, 0.0], [0.0, 0.0, 31.378]], "symbols": ["Ga", "N", "Al", "N", "In", "N", "Al", "N", "Al", "N", "Ga", "N", "In", "N", "Al", "N", "In", "N", "Al", "N", "Al", "N", "Al", "N", "Al", "N", "In", "N", "In", "N", "Al", "N", "Ga", "N", "Al", "N", "Al", "N", "Ga", "N", "In", "N", "Al", "N", "Al", "N", "In", "N", "In", "N", "Al", "N", "Al", "N", "Al", "N", "Al", "N", "Al", "N", "Al", "N", "Al", "N", "In", "N", "Al", "N", "Al", "N", "Al", "N", "Al", "N", "In", "N", "Al", "N", "Al", "N", "In", "N", "Al", "N", "Al", "N", "Al", "N", "In", "N", "Al", "N", "Al", "N", "In", "N"], "positions_A": [[-0.0, 1.809, 1.327], [-0.0, 1.783, 3.319], [1.605, 0.914, 3.954], [1.5, 0.841, 0.582], [-0.0, 1.845, 6.676], [-0.0, 1.844, 8.841], [1.587, 0.912, 9.38], [1.715, 0.98, 5.854], [-1.599, 4.613, 1.27], [-1.524, 4.71, 3.166], [-0.0, 3.702, 3.822], [-0.0, 3.699, 0.712], [-1.547, 4.608, 6.76], [-1.573, 4.575, 8.895], [-0.0, 3.658, 9.476], [-0.0, 3.685, 5.733], [3.182, 1.825, 1.335], [3.182, 1.714, 3.417], [4.759, 0.914, 3.954], [4.864, 0.841, 0.582], [3.182, 1.801, 6.664], [3.182, 1.808, 8.681], [4.777, 0.912, 9.38], [4.649, 0.98, 5.854], [1.599, 4.613, 1.27], [1.524, 4.71, 3.166], [3.182, 3.711, 4.013], [3.182, 3.802, 0.625], [1.547, 4.608, 6.76], [1.573, 4.575, 8.895], [3.182, 3.659, 9.388], [3.182, 3.535, 6.116], [-0.0, 1.809, 11.984], [-0.0, 1.783, 13.977], [1.605, 0.914, 14.612], [1.5, 0.841, 11.24], [-1.599, 4.613, 11.927], [-1.524, 4.71, 13.823], [-0.0, 3.702, 14.48], [-0.0, 3.699, 11.37], [3.182, 1.825, 11.993], [3.182, 1.714, 14.075], [4.759, 0.914, 14.612], [4.864, 0.841, 11.24], [1.599, 4.613, 11.927], [1.524, 4.71, 13.823], [3.182, 3.711, 14.67], [3.182, 3.802, 11.283], [-0.0, 1.834, 17.292], [-0.0, 1.836, 19.448], [1.603, 0.891, 19.923], [1.574, 0.777, 16.453], [0.0, 1.843, 22.375], [-0.0, 1.852, 24.292], [1.583, 0.904, 24.863], [1.594, 0.895, 21.833], [-1.572, 4.61, 17.185], [-1.461, 4.681, 19.118], [-0.0, 3.717, 19.853], [0.0, 3.8, 16.544], [-1.576, 4.587, 22.444], [-1.58, 4.581, 24.318], [0.0, 3.685, 24.909], [0.0, 3.694, 21.778], [3.182, 1.816, 17.238], [3.182, 1.692, 19.37], [4.761, 0.891, 19.923], [4.79, 0.777, 16.453], [3.182, 1.82, 22.439], [3.182, 1.837, 24.34], [4.781, 0.904, 24.863], [4.77, 0.895, 21.833], [1.572, 4.61, 17.185], [1.461, 4.681, 19.118], [3.182, 3.719, 19.864], [3.182, 3.816, 16.576], [1.576, 4.587, 22.444], [1.58, 4.581, 24.318], [3.182, 3.694, 24.902], [3.182, 3.674, 21.991], [-0.0, 1.834, 27.553], [-0.0, 1.836, 29.709], [1.603, 0.891, 30.184], [1.574, 0.777, 26.714], [-1.572, 4.61, 27.445], [-1.461, 4.681, 29.378], [-0.0, 3.717, 30.114], [0.0, 3.8, 26.805], [3.182, 1.816, 27.499], [3.182, 1.692, 29.63], [4.761, 0.891, 30.184], [4.79, 0.777, 26.714], [1.572, 4.61, 27.445], [1.461, 4.681, 29.378], [3.182, 3.719, 30.125], [3.182, 3.816, 26.836]]}, "superlattice_after_relaxing": {"cell_A": [[6.364, 0.0, 0.0], [-3.182, 5.511, 0.0], [0.0, 0.0, 31.378]], "symbols": ["Ga", "N", "Al", "N", "In", "N", "Al", "N", "Al", "N", "Ga", "N", "In", "N", "Al", "N", "In", "N", "Al", "N", "Al", "N", "Al", "N", "Al", "N", "In", "N", "In", "N", "Al", "N", "Ga", "N", "Al", "N", "Al", "N", "Ga", "N", "In", "N", "Al", "N", "Al", "N", "In", "N", "In", "N", "Al", "N", "Al", "N", "Al", "N", "Al", "N", "Al", "N", "Al", "N", "Al", "N", "In", "N", "Al", "N", "Al", "N", "Al", "N", "Al", "N", "In", "N", "Al", "N", "Al", "N", "In", "N", "Al", "N", "Al", "N", "Al", "N", "In", "N", "Al", "N", "Al", "N", "In", "N"], "positions_A": [[0.0, 1.811, 1.311], [0.0, 1.788, 3.329], [1.609, 0.926, 3.98], [1.486, 0.797, 0.603], [0.0, 1.84, 6.702], [0.0, 1.843, 8.86], [1.591, 0.917, 9.386], [1.715, 0.99, 5.878], [-1.575, 4.612, 1.358], [-1.5, 4.717, 3.235], [0.0, 3.692, 3.877], [0.0, 3.724, 0.673], [-1.554, 4.614, 6.764], [-1.575, 4.582, 8.903], [0.0, 3.662, 9.46], [0.0, 3.679, 5.781], [3.182, 1.777, 1.336], [3.182, 1.711, 3.434], [4.756, 0.926, 3.98], [4.879, 0.796, 0.603], [3.182, 1.81, 6.674], [3.182, 1.812, 8.692], [4.773, 0.917, 9.386], [4.649, 0.991, 5.878], [1.575, 4.612, 1.358], [1.501, 4.717, 3.235], [3.182, 3.708, 4.003], [3.182, 3.813, 0.877], [1.554, 4.614, 6.764], [1.575, 4.582, 8.903], [3.182, 3.661, 9.383], [3.182, 3.538, 6.119], [0.0, 1.826, 11.964], [-0.0, 1.804, 13.958], [1.581, 0.881, 14.547], [1.506, 0.846, 11.251], [-1.592, 4.604, 11.895], [-1.51, 4.684, 13.783], [-0.0, 3.713, 14.515], [-0.0, 3.699, 11.344], [3.182, 1.834, 12.01], [3.182, 1.722, 14.12], [4.783, 0.881, 14.547], [4.858, 0.846, 11.251], [1.592, 4.604, 11.895], [1.51, 4.684, 13.783], [3.182, 3.751, 14.658], [3.182, 3.799, 11.276], [0.0, 1.816, 17.256], [-0.0, 1.834, 19.417], [1.603, 0.897, 19.926], [1.555, 0.722, 16.403], [-0.0, 1.846, 22.378], [-0.0, 1.858, 24.28], [1.587, 0.911, 24.849], [1.591, 0.904, 21.822], [-1.555, 4.598, 17.237], [-1.444, 4.688, 19.14], [-0.0, 3.711, 19.869], [-0.0, 3.797, 16.518], [-1.581, 4.591, 22.429], [-1.582, 4.591, 24.294], [-0.0, 3.697, 24.884], [-0.0, 3.692, 21.775], [3.182, 1.733, 17.224], [3.182, 1.683, 19.355], [4.76, 0.897, 19.926], [4.809, 0.722, 16.403], [3.182, 1.829, 22.427], [3.182, 1.847, 24.317], [4.777, 0.911, 24.849], [4.772, 0.904, 21.822], [1.555, 4.598, 17.237], [1.444, 4.688, 19.14], [3.182, 3.713, 19.831], [3.182, 3.789, 16.803], [1.581, 4.591, 22.429], [1.582, 4.591, 24.294], [3.182, 3.701, 24.886], [3.182, 3.679, 21.96], [0.0, 1.854, 27.505], [0.0, 1.862, 29.641], [1.579, 0.891, 30.118], [1.582, 0.788, 26.693], [-1.571, 4.617, 27.416], [-1.46, 4.678, 29.335], [0.0, 3.725, 30.097], [-0.0, 3.817, 26.763], [3.182, 1.832, 27.497], [3.182, 1.71, 29.631], [4.786, 0.891, 30.118], [4.782, 0.788, 26.693], [1.571, 4.617, 27.416], [1.46, 4.678, 29.335], [3.182, 3.751, 30.13], [3.182, 3.825, 26.805]]}, "run_times": ["r²SCAN+rVV10 relaxation of the 32-atom cell in our DFT code, 2 runs (32 atoms): 11 to 42 s each on 16 vCPUs (AMD EPYC, Intel Xeon).", "HSE06 levels of the 32-atom cell in our DFT code, 2 runs (32 atoms): 21 to 65 s each on 16 vCPUs (AMD EPYC, Intel Xeon).", "r²SCAN+rVV10 relaxation of a random cell of 256 atoms in our DFT code, 24 runs (256 atoms): 112 to 418 s each on 32 vCPUs (AMD EPYC, Intel Xeon).", "HSE06 levels of a random cell of 256 atoms in our DFT code, 6 runs (256 atoms): 107 to 226 s each on 32 vCPUs (AMD EPYC, Intel Xeon).", "HSE06 levels of a random cell of 256 atoms in our DFT code, 6 runs (256 atoms): 17 to 19 s each on one H100.", "HSE06 levels of a random cell of 256 atoms in our DFT code, 12 runs (256 atoms): 11 to 21 s each on one H200."]}